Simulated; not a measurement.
{"formula": "Ca4Zn3Si", "space_group": "Pmm2", "property": "electric field gradients and quadrupole couplings", "method": {"name": "r²SCAN", "program": "dft", "known_error": "In our tests on 74 crystals, 83 quadrupole couplings of various elements lay typically 10% from the measured ones, and within 25% four times in five, though small ones can be far off."}, "notes": ["The gradients are for atoms at rest. Vzz is the tensor's principal value of largest size. A coupling is the size of eQVzz/h, for the isotope's tabulated quadrupole moment Q (Stone, IAEA, INDC(NDS)-0833, 2021). A site's number counts its element's sites in the structure's order."], "caution": "Some of these results are doubtful; see the notes after them.", "structure": {"cell": {"a": 4.231, "b": 4.373, "c": 11.143}, "sites": [["Ca", "1a", 0, 0, 0], ["Ca", "1b", 0, 0.5, 0.4923], ["Ca", "1c", 0.5, 0, 0.2723], ["Ca", "1d", 0.5, 0.5, 0.7908], ["Zn", "1a", 0, 0, 0.7023], ["Zn", "1b", 0, 0.5, 0.1943], ["Zn", "1c", 0.5, 0, 0.5801], ["Si", "1d", 0.5, 0.5, 0.0714]], "relaxed_in": "r²SCAN", "starting_structure": "a calculated one from the Alexandria database"}, "values": {"sites": {"Ca1": {"Vzz_1e21_V_per_m2": 1.63, "asymmetry": 0.15, "isotope": "43Ca", "quadrupole_coupling_size_MHz": 1.61, "highest_NQR_line_MHz": 0.343}, "Ca2": {"Vzz_1e21_V_per_m2": -0.73, "asymmetry": 0.93, "isotope": "43Ca", "quadrupole_coupling_size_MHz": 0.722, "highest_NQR_line_MHz": 0.14}, "Ca3": {"Vzz_1e21_V_per_m2": -0.38, "asymmetry": 0.28, "isotope": "43Ca", "quadrupole_coupling_size_MHz": 0.374, "highest_NQR_line_MHz": 0.079}, "Ca4": {"Vzz_1e21_V_per_m2": -1.03, "asymmetry": 0.52, "isotope": "43Ca", "quadrupole_coupling_size_MHz": 1.01, "highest_NQR_line_MHz": 0.211}, "Zn1": {"Vzz_1e21_V_per_m2": 3.56, "asymmetry": 0.19, "Vzz_axis": "along b", "isotope": "67Zn", "quadrupole_coupling_size_MHz": 10.5, "highest_NQR_line_MHz": 3.13}, "Zn2": {"Vzz_1e21_V_per_m2": 5.39, "asymmetry": 0.75, "Vzz_axis": "along b", "isotope": "67Zn", "quadrupole_coupling_size_MHz": 15.9, "highest_NQR_line_MHz": 4.38}, "Zn3": {"Vzz_1e21_V_per_m2": 3.33, "asymmetry": 0.84, "Vzz_axis": "along b", "isotope": "67Zn", "quadrupole_coupling_size_MHz": 9.83, "highest_NQR_line_MHz": 2.67}, "Si": {"Vzz_1e21_V_per_m2": -1.76, "asymmetry": 0.19}}}, "ground_state": {"method": "r²SCAN", "program": "dft", "energy_above_hull_meV_per_atom": 46, "magnetic_order": "none"}, "notes_on_the_results": {"notes": ["At Ca1, Ca2, Ca3, Ca4 and Si, a coarser mesh of k-points may change the gradient by up to a quarter, or by 0.04 × 10²¹ V/m² where it is small.", "Where the asymmetry is near 1, Vzz's sign and axis say little."]}, "run_times": {"this_property": ["r²SCAN single point with electric field gradients, 2 runs (8 atoms): 17 s (880 k-points) and 36 s (1,980 k-points) on 16 vCPUs (AMD EPYC)."]}}